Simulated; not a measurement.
{"material": "amorphous SiO₂/largely crystalline HfO₂ with an oxide layer of 75% Ac and 25% Eu", "family": "dipole layers between amorphous silica and largely crystalline hafnia", "design": {"dopant": "Eu", "codopant": "Ac", "share": 75}, "added_cations_1e14_per_cm2": {"Ac": 5.44, "Eu": 1.81}, "method": "Learned potentials made this structure. NEP89 quenched the two films, and PET-MAD relaxed them, and then, with every mass set to 25 u, melted the middle of the stack at 5000 K, held it at 3200 K for 4.5 ps, cooled it to 1400 K in 9 ps and then to 100 K, and relaxed it. r²SCAN in VASP at 420 eV (PAW, Γ point, dipole correction) then relaxed it for up to 12 steps, towards 0.12 eV/Å. Atoms tagged 0 stayed where the potentials put them, and those tagged 2 moved as one body. A threshold shift is the vacuum step of a blank, which is the same stack with a layer of HfO₂, less this stack's. The learned potential is poor for open 4f shells, so it melted Y in place of Eu, and only the DFT relaxation tells the two apart. There Eu is trivalent, with its 4f electrons held in the core, so their levels are left out of the gap. Our DFT code has no PAW file of Eu, Gd or Yb with 4f in the core, so VASP calculated these cells. The undoped ones are our DFT code's.", "check_against_measurements": "This method missed its check: for six elements, differences between mean shifts were 0.32 V off, where 0.25 was allowed and predicting no change gives 0.44. That supports a large change's direction, and not its size. The other quantities are unchecked. No measured shift was compared for Ac. No measured shift was compared for Eu.", "limits": "There is no silicon channel, gate metal or fixed charge, and the layer was put at the interface by hand. The potentials have no explicit long-range electrostatics. PET-MAD's energies favour large dipoles more than r²SCAN's do, so it probably exaggerates differences between layers. The slab's free faces can set its gap. The melt's height is fixed by an assumed volume for each oxide, which the added thickness mostly repeats.", "note": "This is one small glass. Its step scatters from glass to glass by 0.6 to 1.2 V, depending on the layer, so only the mean of many is a prediction. A state's shares are of its weight inside VASP's PAW spheres, and another division would give other shares.", "zero_of_the_shifts": "The blank only adds HfO₂ to HfO₂, which should shift nothing, yet its vacuum step lies 0.26 ± 0.05 V from that of the stack with no layer, for an unknown cause. So the zero of these shifts is unsure by about that much, and those from the blank were mostly more negative than the measured ones.", "threshold_shift_of_all_cells_V": {"mean": -0.591, "standard_error": 0.068, "cells": 127, "mean_from_the_stack_with_no_layer": -0.326}, "r2SCAN": {"vacuum_step_hafnia_less_silica_eV": -1.476, "slab_gap_eV": 3.741, "highest_filled_state_shares": {"Si": 0.0, "O": 0.93, "Hf": 0.02, "Eu": 0.0, "Ac": 0.05}, "lowest_empty_state_shares": {"Si": 0.0, "O": 0.15, "Hf": 0.85, "Eu": 0.0, "Ac": 0.0}, "threshold_shift_V": -0.032, "largest_force_left_eV_per_angstrom": 0.216, "dopants": {"Ac": {"effective_coordination_number": 6.31, "oxygen_bond_angstrom": 2.581, "share_of_its_oxygens_on_Si": 0.39, "share_of_its_oxygens_on_Hf": 0.65}, "Eu": {"effective_coordination_number": 4.37, "oxygen_bond_angstrom": 2.249, "share_of_its_oxygens_on_Si": 0.5, "share_of_its_oxygens_on_Hf": 0.5}}, "Si_O_Si_bridges": 43, "oxygens_on_one_Si": 10, "O_O_bonds": 0}, "structure_from_the_learned_potentials": {"cell_angstrom": [10.5, 10.5, 30.0], "elements": "Si O O O O O O Si O Si O O Si O Si Si O O O O O O O Si O Si Si Si O Si O O Si O Si O O O Si Si O O O O O O Si Si O O O O O O Si Si O O O O O Si Si O O O O Si O Si O Si O Hf Hf O Hf Hf Hf O O Hf Hf O O Hf Hf O Hf O O O O O O O Hf O Hf Hf O O O Hf O O O O O O Hf O O Hf O O O Hf O O O Hf O O O Hf O Hf O O O O O O O Hf Hf O Hf Hf O O O O O Eu O O Ac Ac Eu O O O O Ac O O Ac O O O Ac Ac", "tags": "00010101010100010110011010101001110000010110100111100011001011001011111012222121222122121121212221111221221122111111122222211221112121211221211111111111111111111111", "positions_angstrom": [[4.192, 7.309, 6.392], [10.113, 2.678, 7.068], [5.676, 0.878, 5.27], [7.728, 5.18, 10.213], [7.445, 2.252, 6.776], [7.156, 6.081, 12.539], [2.158, 2.069, 6.547], [6.086, 9.551, 11.351], [2.629, 6.923, 6.165], [0.765, 2.279, 14.205], [1.363, 6.406, 8.493], [7.881, 3.559, 12.459], [7.486, 5.762, 8.727], [6.693, 7.176, 8.613], [5.198, 10.013, 6.089], [8.262, 0.321, 9.894], [8.448, 8.192, 6.526], [9.707, 5.425, 12.085], [0.393, 7.777, 12.167], [10.499, 6.681, 6.125], [5.989, 3.708, 5.402], [3.168, 2.593, 11.056], [2.129, 8.232, 10.157], [3.377, 1.341, 7.342], [1.321, 10.133, 12.017], [1.363, 6.176, 6.865], [0.192, 0.756, 11.656], [5.959, 2.256, 6.152], [4.986, 10.089, 12.383], [1.162, 3.162, 7.228], [6.44, 9.789, 7.11], [8.194, 7.628, 14.414], [2.353, 6.632, 9.806], [9.329, 0.139, 11.098], [8.837, 1.728, 7.373], [5.156, 6.067, 6.033], [8.263, 9.516, 8.929], [6.666, 4.734, 7.772], [5.213, 7.354, 9.23], [0.633, 6.139, 12.32], [4.788, 8.552, 5.486], [4.436, 1.844, 13.404], [4.019, 6.331, 9.927], [4.737, 2.256, 7.252], [6.807, 0.324, 10.622], [1.644, 3.34, 8.784], [6.424, 5.077, 6.178], [4.75, 0.287, 13.84], [6.14, 0.25, 14.722], [4.168, 4.361, 12.786], [10.345, 1.529, 13.046], [8.926, 6.031, 8.043], [8.643, 1.626, 8.98], [3.774, 10.405, 6.758], [3.488, 2.944, 12.644], [7.102, 7.541, 13.237], [4.245, 7.67, 7.99], [7.83, 5.786, 5.678], [5.358, 8.552, 10.302], [1.404, 4.589, 6.542], [1.364, 5.947, 13.768], [1.749, 8.594, 11.678], [8.938, 6.659, 6.533], [8.978, 0.225, 6.761], [1.26, 1.192, 15.297], [2.813, 1.052, 8.84], [1.718, 5.809, 11.095], [2.172, 2.195, 9.837], [0.806, 1.703, 10.536], [8.134, 4.981, 11.809], [7.252, 8.712, 12.118], [8.029, 9.513, 7.318], [6.907, 3.806, 15.968], [9.596, 1.526, 24.303], [4.348, 9.359, 23.202], [0.849, 7.92, 24.727], [6.097, 1.524, 24.304], [1.085, 3.125, 19.315], [9.596, 6.775, 24.302], [4.3, 9.864, 20.984], [2.598, 8.243, 22.91], [7.846, 9.362, 23.205], [2.597, 6.772, 24.299], [4.297, 4.309, 21.066], [0.844, 5.48, 24.669], [0.847, 4.109, 23.201], [8.154, 8.303, 19.223], [7.842, 5.482, 24.676], [2.393, 0.454, 20.666], [0.826, 9.606, 21.094], [7.848, 2.674, 24.729], [2.554, 9.769, 19.089], [6.097, 2.995, 22.914], [6.325, 6.467, 16.421], [7.848, 7.924, 24.73], [4.346, 7.92, 24.728], [7.846, 4.112, 23.203], [2.813, 1.984, 19.51], [10.187, 0.52, 16.766], [6.259, 0.189, 20.502], [5.828, 4.608, 18.59], [2.597, 2.992, 22.908], [4.345, 2.671, 24.728], [4.175, 8.505, 19.285], [7.842, 0.233, 24.678], [9.585, 0.273, 22.718], [7.782, 4.264, 21.045], [9.976, 7.206, 19.527], [0.849, 2.671, 24.727], [2.592, 0.268, 22.717], [2.787, 5.574, 20.482], [7.979, 1.376, 20.338], [6.218, 8.995, 19.391], [5.279, 4.758, 16.606], [0.758, 2.127, 17.66], [5.638, 7.678, 13.939], [3.803, 3.324, 16.563], [0.848, 9.359, 23.201], [9.596, 8.247, 22.914], [6.092, 0.272, 22.718], [0.844, 0.23, 24.671], [4.347, 4.11, 23.201], [2.594, 5.518, 22.716], [9.688, 4.176, 18.97], [7.615, 6.523, 19.963], [6.097, 6.772, 24.303], [6.091, 5.521, 22.716], [6.016, 5.306, 20.496], [0.582, 1.695, 20.701], [2.387, 7.286, 19.404], [4.347, 0.229, 24.673], [5.64, 1.221, 18.982], [6.098, 8.245, 22.914], [4.443, 8.899, 17.371], [9.585, 5.522, 22.717], [9.422, 5.434, 20.487], [9.65, 0.298, 20.663], [9.597, 2.996, 22.914], [2.597, 1.523, 24.301], [0.918, 8.279, 18.442], [4.347, 5.478, 24.672], [1.292, 9.686, 17.006], [8.041, 9.436, 21.049], [0.882, 4.641, 20.998], [4.618, 6.763, 20.314], [3.902, 6.346, 13.393], [10.316, 3.375, 14.919], [2.867, 8.18, 12.741], [3.331, 1.003, 17.144], [7.49, 2.742, 18.424], [6.08, 8.62, 15.989], [8.439, 1.471, 16.713], [3.612, 10.174, 14.805], [3.8, 5.834, 15.528], [2.306, 4.647, 18.774], [1.82, 4.756, 16.111], [8.001, 8.235, 17.281], [9.764, 9.986, 15.192], [1.311, 8.939, 14.748], [9.755, 9.845, 18.779], [2.054, 2.951, 13.478], [0.653, 7.053, 16.851], [7.835, 2.131, 14.357], [8.621, 6.216, 16.137]]}, "structure_after_r2SCAN": {"cell_angstrom": [10.5, 10.5, 30.0], "elements": "Si O O O O O O Si O Si O O Si O Si Si O O O O O O O Si O Si Si Si O Si O O Si O Si O O O Si Si O O O O O O Si Si O O O O O O Si Si O O O O O Si Si O O O O Si O Si O Si O Hf Hf O Hf Hf Hf O O Hf Hf O O Hf Hf O Hf O O O O O O O Hf O Hf Hf O O O Hf O O O O O O Hf O O Hf O O O Hf O O O Hf O O O Hf O Hf O O O O O O O Hf Hf O Hf Hf O O O O O Eu O O Ac Ac Eu O O O O Ac O O Ac O O O Ac Ac", "tags": "00010101010100010110011010101001110000010110100111100011001011001011111012222121222122121121212221111221221122111111122222211221112121211221211111111111111111111111", "positions_angstrom": [[4.192, 7.309, 6.392], [10.113, 2.678, 7.068], [5.676, 0.878, 5.27], [7.644, 5.105, 10.159], [7.445, 2.252, 6.776], [7.13, 6.228, 12.349], [2.158, 2.069, 6.547], [6.004, 9.632, 11.29], [2.629, 6.923, 6.165], [0.665, 2.507, 14.017], [1.363, 6.406, 8.493], [7.763, 3.634, 12.458], [7.486, 5.762, 8.727], [6.693, 7.176, 8.613], [5.198, 10.013, 6.089], [8.174, 0.343, 9.872], [8.448, 8.192, 6.526], [9.645, 5.419, 11.858], [0.244, 7.835, 11.856], [10.499, 6.681, 6.125], [5.989, 3.708, 5.402], [2.947, 2.562, 11.086], [2.15, 8.28, 10.04], [3.377, 1.341, 7.342], [1.176, 10.177, 11.914], [1.363, 6.176, 6.865], [0.084, 0.821, 11.524], [5.959, 2.256, 6.152], [4.863, 10.166, 12.275], [1.162, 3.162, 7.228], [6.44, 9.789, 7.11], [8.401, 7.649, 14.185], [2.362, 6.658, 9.787], [9.149, 0.218, 11.153], [8.837, 1.728, 7.373], [5.156, 6.067, 6.033], [8.263, 9.516, 8.929], [6.666, 4.734, 7.772], [5.213, 7.354, 9.23], [0.497, 6.222, 12.178], [4.788, 8.552, 5.486], [4.163, 1.866, 13.378], [4.023, 6.34, 9.937], [4.737, 2.256, 7.252], [6.66, 0.386, 10.468], [1.644, 3.34, 8.784], [6.424, 5.077, 6.178], [4.485, 0.293, 13.742], [5.825, 0.287, 14.7], [4.217, 4.389, 12.579], [10.38, 1.839, 12.75], [8.926, 6.031, 8.043], [8.643, 1.626, 8.98], [3.774, 10.405, 6.758], [3.375, 3.056, 12.599], [7.202, 7.664, 13.114], [4.245, 7.67, 7.99], [7.83, 5.786, 5.678], [5.325, 8.541, 10.305], [1.404, 4.589, 6.542], [1.027, 6.157, 13.703], [1.642, 8.66, 11.518], [8.938, 6.659, 6.533], [8.978, 0.225, 6.761], [1.218, 1.404, 15.06], [2.813, 1.052, 8.84], [1.719, 5.863, 11.086], [2.087, 2.152, 9.799], [0.668, 1.544, 10.237], [8.054, 5.007, 11.742], [7.248, 8.906, 12.053], [8.029, 9.513, 7.318], [6.777, 3.806, 15.797], [9.333, 1.648, 23.984], [4.085, 9.481, 22.883], [0.586, 8.042, 24.408], [5.834, 1.646, 23.985], [0.901, 3.258, 19.057], [9.333, 6.897, 23.983], [4.036, 9.956, 20.686], [2.335, 8.364, 22.591], [7.583, 9.484, 22.886], [2.334, 6.894, 23.98], [4.045, 4.456, 20.795], [0.58, 5.601, 24.35], [0.584, 4.23, 22.882], [7.946, 8.376, 18.97], [7.579, 5.604, 24.357], [2.117, 0.555, 20.348], [0.567, 9.718, 20.817], [7.585, 2.796, 24.41], [2.292, 9.911, 18.752], [5.834, 3.116, 22.595], [6.278, 6.455, 16.163], [7.585, 8.045, 24.411], [4.083, 8.042, 24.409], [7.582, 4.234, 22.884], [2.585, 2.13, 19.306], [10.101, 0.824, 16.422], [5.99, 0.242, 20.171], [5.59, 4.738, 18.331], [2.334, 3.114, 22.59], [4.082, 2.793, 24.409], [3.888, 8.596, 19.008], [7.579, 0.354, 24.359], [9.322, 0.395, 22.399], [7.523, 4.362, 20.746], [9.752, 7.292, 19.304], [0.586, 2.792, 24.408], [2.329, 0.39, 22.398], [2.545, 5.726, 20.202], [7.679, 1.435, 20.112], [5.989, 9.071, 19.019], [5.153, 4.806, 16.318], [0.639, 2.35, 17.365], [5.728, 7.801, 13.805], [3.668, 3.415, 16.343], [0.584, 9.48, 22.882], [9.332, 8.368, 22.595], [5.829, 0.393, 22.399], [0.58, 0.351, 24.352], [4.084, 4.231, 22.882], [2.33, 5.64, 22.397], [9.459, 4.33, 18.655], [7.382, 6.63, 19.745], [5.834, 6.894, 23.984], [5.828, 5.643, 22.397], [5.766, 5.435, 20.192], [0.292, 1.776, 20.329], [2.111, 7.445, 19.199], [4.084, 0.351, 24.354], [5.367, 1.24, 18.655], [5.835, 8.367, 22.595], [4.128, 8.819, 17.116], [9.321, 5.644, 22.398], [9.17, 5.535, 20.186], [9.367, 0.391, 20.357], [9.333, 3.118, 22.595], [2.334, 1.645, 23.982], [0.639, 8.412, 18.194], [4.083, 5.6, 24.353], [0.884, 9.796, 16.711], [7.762, 9.518, 20.772], [0.632, 4.722, 20.722], [4.368, 6.875, 20.006], [4.013, 6.475, 13.112], [10.134, 3.484, 14.794], [2.679, 8.219, 12.645], [3.179, 1.083, 16.83], [7.259, 2.858, 18.227], [5.967, 8.661, 15.929], [8.265, 1.511, 16.643], [3.304, 10.132, 14.602], [3.754, 5.9, 15.216], [2.091, 4.8, 18.529], [1.71, 4.888, 15.887], [7.934, 8.209, 17.055], [9.5, 10.574, 14.723], [0.885, 8.888, 14.494], [9.505, 9.894, 18.583], [1.964, 3.332, 13.445], [0.46, 7.144, 16.646], [7.712, 1.979, 14.217], [8.558, 6.056, 15.93]]}, "run_times": ["melt and quench of 2 cells with the learned potential PET-MAD, 64 runs (164 atoms): 3,180 to 7,196 s each on 4 vCPUs (AMD EPYC).", "r²SCAN relaxation in VASP, 128 runs (164 atoms): 1,221 to 12,076 s each on 16 vCPUs (AMD EPYC, Intel Xeon).", "HSE06 single point in VASP, 4 runs (164 atoms): 1,514 to 2,201 s each on 16 vCPUs (AMD EPYC)."]}